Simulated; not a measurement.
{"formula": "CaSc2Ni2", "space_group": "P4/mbm", "property": "optical response and colour of a metal", "method": {"name": "r²SCAN", "program": "dft", "known_error": "In our tests on 21 metals, its reflectance near 633 nm missed the measured one by 4 percentage points in the median, but by 19 to 28 in copper, TiN and AuAl₂, and in an earlier test by 38 in VN."}, "notes": ["The spectrum is that of independent particles, without local fields or spin–orbit coupling. The free electrons' damping isn't calculated, but taken as 0.1 eV. The transitions between bands are smeared by 0.1 eV, and their lifetimes, which would smooth peaks and dips, are left out.", "A reflectance is a flat surface's at normal incidence, and the colour is that of its mirror reflection in daylight. They and ε are means over polarisations. The film is free-standing and has that mean ε, and the sunlight is AM1.5G. The sphere is far smaller than the wavelength, and a value for a range is a mean over photon energy.", "The lowest plasmon is taken as the first energy at which ε₁ rises through zero with an ε₂ under 2, or under 5 if that zero is sharp. The strongest peak of energy loss can lie far higher. Over 8 eV ε₁ often grazes zero, so the plasmon can be many eV wide, and another zero could have counted. Its energy hasn't been tested against measurement."], "structure": {"cell": {"a": 7.596, "c": 3.345}, "sites": [["Ca", "2a", 0, 0, 0], ["Sc", "4h", 0.1449, 0.6449, 0.5], ["Ni", "4g", 0.3688, 0.8688, 0]], "relaxed_in": "r²SCAN", "starting_structure": "a calculated one from the Alexandria database"}, "values": {"unscreened_plasma_energy_of_free_electrons_eV": 3.31, "least_unscreened_plasma_energy_over_polarisations_eV": 3.25, "polarisation_of_plasmon_and_onset": "none, as they are those of the mean ε", "lowest_plasmon_eV": 12.25, "interband_onset_eV": null, "reflectance_percent": {"450 nm": 48, "550 nm": 51, "633 nm": 51, "650 nm": 51}, "permittivity_at_633_nm": {"ε1": -0.31, "ε2": 17}, "interband_ε2": {"0.5 eV": 96, "0.75 eV": 34, "1 eV": 25, "1.25 eV": 17, "1.5 eV": 17, "2 eV": 17, "3 eV": 12, "5 eV": 5.4}, "plasmonic_quality_−ε1/ε2_at_633_nm": 0.02, "colour_CIELAB": {"L*": 76, "a*": 0, "b*": 3, "C*": 3}, "sunlight_absorbed_by_an_opaque_piece_percent": 44, "daylight_through_a_10_nm_film_percent": 30, "width_of_hyperbolic_range_eV": 0.0, "absorption_of_a_small_sphere_in_water_um2_per_um3": {"400 to 700 nm": 19, "700 to 1350 nm": 7.6}, "mean_interband_ε2_from_800_to_2500_nm": 31}, "ground_state": {"method": "r²SCAN", "program": "dft", "energy_above_hull_meV_per_atom": 191, "magnetic_order": "none"}, "notes_on_the_results": {"notes": ["The free electrons' plasma energy is 3.31 eV (3.2 across c and 3.4 along c). The mean ε₁ first rises through zero at 1.76 eV, but with an ε₂ of 16 that is too damped to count as a plasmon. The lowest zero that is sharp, or has little loss, is the plasmon at 12.25 eV.", "The mean ε₂ of the transitions between bands is already over 1 at 0.3 eV, the lowest energy that is looked at, so no onset is given. A clear window, in which it stays under 1 just above the plasmon, is looked for only where the plasmon lies under 5 eV.", "At 633 nm, depending on the polarisation, it reflects 50% across c and 54% along c, a contrast of 4 points.", "The absorption of a small sphere of it in water has no strong, clear peak between 0.5 and 5 eV, but rises to 98 μm² per μm³ by 5 eV. The sphere's plasmon needs ε₁ near −3.5 and a small ε₂.", "From 2.17 eV to 2.84 eV, ε₁ is negative for one polarisation and positive for another, and that is the widest of several such stretches. But to count as hyperbolic it has to be larger in size than ε₂ in both, and no such range is 0.05 eV wide. Within that stretch it comes nearest at 2.68 eV, where ε is 1.8 + 12i across c and −4.0 + 12i along c."]}, "run_times": {"this_property": ["r²SCAN single point with independent-particle optics (10 atoms, 288 k-points, 144-point k-mesh for the optics, 177 bands, k·p interpolation between the k-points): 1.7 min on 4 vCPUs (Intel Xeon)."]}}